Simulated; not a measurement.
{"material": "A free film of monoclinic (P2₁/c) Hf0.5Zr0.5O2 with (100) faces, 7 layers of cations thick, at its crystal's own lattice, bare", "series": ["A free film of Hf0.5Zr0.5O2 with faces that come from the fluorite cube's {100}, 7 layers of cations thick, at its crystal's own lattice, bare. What changes is the phase and its face.", "A free film of monoclinic (P2₁/c) Hf0.5Zr0.5O2 with (100) faces, at its crystal's own lattice, bare. What changes is the thickness.", "A free film of a compound in the phase monoclinic (P2₁/c) with (100) faces, 7 layers of cations thick, at its crystal's own lattice, bare. What changes is the compound."], "method": "Plane-wave PAW DFT in VASP 6.6.1, with static nuclei and a 600 eV cutoff, on a neutral periodic film of Hf7Zr7O28 with 14 Å of vacuum and a dipole correction. It was cut from the crystal's r²SCAN+rVV10 structure (indexed on a cell of 5.107, 5.209 and 5.268 Å at 90.0°, 99.2° and 90.0°), with a face of 5.209 × 5.268 Å at 90.0°. Hf and Zr fill alternate planes, which cross the film. Energies are on a 2×2 k-mesh that is shifted off Γ. Levels are on a 2×2 one with Γ, which can miss a band's edge, and so are HSE06's energies, as differences from r²SCAN+rVV10's. One-shot HSE06 is HSE06's energy and levels on r²SCAN+rVV10's orbitals, without self-consistency. There is no vibrational energy, substrate or electrode. The learned potential PET-MAD, with an electrostatic term of ours, relaxed 371 arrangements of a face on 1 cut between the layers of cations, with the inside held, and then 20 whole films. It also relaxed 3 starts made from the forms that like films take at another thickness or strain, in a smaller cell or in a like compound, or from its own with Hf and Zr exchanged. With steps from PET-MAD, r²SCAN+rVV10 relaxed 3 structures, and this is the lowest that keeps the phase. The others ended +0.11 and +0.24 eV from it. No larger cell was searched, and no other phase unless this film or a like one fell into it. Every atom was free, with no symmetry. The other functionals' values are single points on that structure and on its crystal's. By our own marks, a film keeps its phase if at most a twentieth of its middle layers' bonds break, as few are new, and as vectors they lie within 0.42 Å of the crystal's on average. A bond that moves by over 1.2 Å counts as broken.", "known_errors": ["r²SCAN+rVV10's bare surface energies, as means over Wulff shapes, against 17 measured on oxides, nearly all by calorimetry on powders: 28% off on average (our mark is 25%), and 7 are too large in size; the changes between them are 79% off (mark 50%), and 37 of 49 go the right way. This missed our marks. The measurements disagree too: monoclinic ZrO2 has 3.45 J/m² by its heat of solution (Radha et al., 2009), and 1.93 by that of adsorbing water (Drazin and Castro, 2015).", "r²SCAN+rVV10's shifts of the outer atoms, against 18 from diffraction on TiO2, Al2O3, MgO and ZnO: 64% off on average (our mark is 40%), and 12 are too large in size; 16 of 18 have the right sign. This missed our marks.", "The crystals' ionisation energies in HSE06, one-shot or self-consistent, against 9 from photoemission on oxides and GaN: 7% off on average (our mark is 10%), and 3 are too large in size; the changes between them are 71% off (mark 50%), and 24 of 27 go the right way. This missed our marks.", "A search with twice the effort, from another seed, found a lower form, by over 0.02 J/m², in 0 of 40 bare films that keep their phase. The largest gain was 0.00 J/m², or 0% of their mean surface energy.", "The records give the forms so found, but a film with no such start may have missed as much.", "In PBEsol, Quantum ESPRESSO's energies for each area differ from VASP's by 1.1% on average, in 82 of our bare films.", "On average over the 306 of our bare Hf0.5Zr0.5O2 films that had both, one-shot HSE06 differs from self-consistent HSE06 by 0.2% in the energy for each area, +0.05 eV (+0.6%) in the ionisation energy and +0.13 eV (+2.4%) in the gap."], "thickness_at_the_crystal's_density_nm": 1.76, "r²SCAN+rVV10_phase": "Of the 56 bonds that its middle has as cut, it has broken 0, and it has made 0 new. As vectors they lie 0.03 Å from the crystal's. The coordination there is 6.8. So it keeps its phase.", "energies": {"about": "The film's energy over that of its crystal, for the area of its two faces, so it's their mean.", "surface_energy_J_per_m2": {"r²SCAN+rVV10": 2.287, "r²SCAN": 2.052, "PBEsol": 1.921, "LDA": 2.176, "one-shot HSE06": 1.935, "HSE06": 1.931, "spread_as_percent_of_the_main_value": 16}, "the_compound's_usual_phase": "monoclinic (P2₁/c)", "the_film's_energy_over_that_phase's_crystal_meV_per_cation": {"r²SCAN+rVV10": 559.5, "r²SCAN": 502.0, "PBEsol": 470.0, "LDA": 532.4, "one-shot HSE06": 473.6, "HSE06": 472.5}}, "r²SCAN+rVV10_stress": {"about": "The film's stress beyond its crystal's, as the mean of its two faces. It's positive where a face would shrink, and x is along the cell's first axis.", "surface_stress_N_per_m": {"xx": 1.88, "yy": 1.57, "xy": -2.63}}, "levels_eV": {"the_top's_vacuum_over_the_bottom's": {"r²SCAN+rVV10": -0.22, "r²SCAN": -0.22, "PBEsol": -0.19, "LDA": -0.19, "HSE06": -0.25}, "about_the_edges": "Against the vacuum beside each face. The film's own edges are its last filled and first empty levels, wherever in the film they lie. The crystal's edges are those of the bulk, placed by the mean potential at the middle layers' cations, so they leave out surface states and confinement.", "the_film's_own_edges": {"r²SCAN+rVV10": {"top": {"ionisation_energy": 7.24, "electron_affinity": 3.28}, "bottom": {"ionisation_energy": 7.47, "electron_affinity": 3.51}, "gap": 3.96}, "one-shot HSE06": {"top": {"ionisation_energy": 7.99, "electron_affinity": 2.83}, "bottom": {"ionisation_energy": 8.22, "electron_affinity": 3.06}, "gap": 5.16}, "HSE06": {"top": {"ionisation_energy": 7.95, "electron_affinity": 2.91}, "bottom": {"ionisation_energy": 8.2, "electron_affinity": 3.16}, "gap": 5.04}}, "the_crystal's_edges": {"r²SCAN+rVV10": {"top": {"ionisation_energy": 7.6, "electron_affinity": 3.33}, "bottom": {"ionisation_energy": 7.82, "electron_affinity": 3.56}, "gap": 4.27}, "one-shot HSE06": {"top": {"ionisation_energy": 8.33, "electron_affinity": 2.88}, "bottom": {"ionisation_energy": 8.56, "electron_affinity": 3.11}, "gap": 5.45}, "HSE06": {"top": {"ionisation_energy": 8.31, "electron_affinity": 2.96}, "bottom": {"ionisation_energy": 8.56, "electron_affinity": 3.21}, "gap": 5.35}}}, "r²SCAN+rVV10_structure": {"about": "Coordinations are Hoppe's effective ones, with their weighted bond lengths. An anion's charge is Bader's, with its hydrogens'. A face's anions are those down to 1.2 Å under its outer layer of cations.", "space_group_within_0.05_A": "P1", "its_cut_leaves_two_like_faces": false, "the_crystal": {"coordination": 6.7, "bond_A": 2.134, "bader_charge_e": 2.66, "anions": ["4 O on 3 cations at 2.09 Å, -1.31 e", "4 O on 4 cations at 2.20 Å, -1.36 e"]}, "layers_of_cations_from_the_top": {"coordination": [4.7, 6.8, 6.8, 6.8, 6.8, 6.7, 5.2], "bond_A": [2.05, 2.148, 2.133, 2.135, 2.135, 2.13, 2.078], "bader_charge_e": [2.58, 2.64, 2.66, 2.66, 2.66, 2.65, 2.57]}, "spacings_between_them_A": [2.736, 2.219, 2.791, 2.246, 2.797, 2.202], "their_changes_from_the_crystal's_percent": [-2.0, -1.4, 0.0, -0.2, 0.2, -2.2], "each_face's_anions_and_any_foreign_ones_inside": {"top": ["2 O on 2 cations at 2.04 Å, -1.27 e", "2 O on 3 cations at 2.08 Å, -1.30 e"], "bottom": ["2 O on 2 cations at 1.97 Å, -1.21 e", "2 O on 4 cations at 2.24 Å, -1.38 e"]}, "cell_A": [[5.209, 0.0, 0.0], [0.0, 5.268, 0.0], [0.0, 0.0, 31.0]], "fractional_positions": {"O": "0.8756 0.2884 0.7736; 0.4149 0.8204 0.7664; 0.9904 0.7172 0.7219; 0.3918 0.2690 0.7167; 0.8803 0.1359 0.6858; 0.6006 0.6312 0.6789; 0.2629 0.0041 0.6293; 0.2294 0.4988 0.6275; 0.7422 0.9851 0.6108; 0.7556 0.4792 0.6091; 0.1500 0.8931 0.5514; 0.3408 0.3915 0.5502; 0.8410 0.2483 0.5263; 0.6492 0.7473 0.5258; 0.2571 0.1606 0.4659; 0.2402 0.6567 0.4658; 0.7392 0.1389 0.4486; 0.7582 0.6351 0.4485; 0.1501 0.0508 0.3885; 0.3399 0.5493 0.3878; 0.8377 0.4010 0.3640; 0.6532 0.8989 0.3634; 0.2554 0.3208 0.3062; 0.2422 0.8175 0.3060; 0.7360 0.2944 0.2843; 0.7609 0.7890 0.2841; 0.1700 0.2417 0.2268; 0.3107 0.7401 0.2264", "Zr": "0.6378 0.5552 0.7439; 0.9508 0.7533 0.6556; 0.4557 0.7349 0.5836; 0.9553 0.9042 0.4935; 0.4538 0.8913 0.4209; 0.9477 0.0606 0.3307; 0.4248 0.0447 0.2582", "Hf": "0.1107 0.0648 0.7428; 0.5452 0.2559 0.6545; 0.0402 0.2354 0.5833; 0.5402 0.4047 0.4933; 0.0415 0.3908 0.4210; 0.5466 0.5612 0.3307; 0.0641 0.5446 0.2612"}}, "run_times": ["a crystal's r²SCAN+rVV10 relaxation in VASP, with steps from PET-MAD (12 atoms): 255 s on 16 vCPUs (AMD EPYC).", "a search of the faces with the learned potential PET-MAD, 2 runs (42 atoms): 280 to 379 s each on 16 vCPUs (AMD EPYC).", "a film's r²SCAN+rVV10 relaxation in VASP, with steps from PET-MAD, 3 runs (42 atoms): 444 to 710 s each on 16 vCPUs (AMD EPYC, Intel Xeon).", "relaxations with the learned potential PET-MAD, 2 runs (42 atoms): 33 to 39 s each on 8 vCPUs (AMD EPYC).", "a film's single points in VASP, in r²SCAN+rVV10, r²SCAN, PBEsol and the LDA, with Bader's charges by critic2 (42 atoms): 812 s on 16 vCPUs (AMD EPYC).", "a film's one-shot HSE06 single point in VASP, after one in r²SCAN+rVV10 (42 atoms): 572 s on 16 vCPUs (AMD EPYC).", "a film's HSE06 single point in VASP, after one in r²SCAN+rVV10 (42 atoms): 4,209 s on 32 vCPUs (AMD EPYC).", "a crystal's single points in VASP, in r²SCAN+rVV10, r²SCAN, PBEsol and the LDA, with Bader's charges by critic2 (12 atoms): 189 s on 8 vCPUs (AMD EPYC).", "a crystal's one-shot HSE06 single point in VASP, after one in r²SCAN+rVV10, 2 runs (12 atoms): 116 to 210 s each on 8 vCPUs (AMD EPYC).", "a crystal's HSE06 single point in VASP, after one in r²SCAN+rVV10 (12 atoms): 523 s on 16 vCPUs (Intel Xeon).", "a crystal's single points in VASP, in r²SCAN+rVV10, r²SCAN, PBEsol and the LDA, with Bader's charges by critic2 (12 atoms): 322 s on 16 vCPUs (AMD EPYC).", "a crystal's HSE06 single point in VASP, after one in r²SCAN+rVV10 (12 atoms): 929 s on 32 vCPUs (AMD EPYC)."]}